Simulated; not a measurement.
{"step": "cyclo[C(CH3)(O)CHCCHCH]* → cyclo[C(CH3)(O)CHCCCH]* + H*", "face": "Rh(100)", "about": "Part of a network of reactions for the thermal atomic layer deposition of Rh on itself. The slab was cut from the crystal at rev-vdW-DF2's lattice (a = 3.811 Å), and is 7.6 Å thick, with its lowest 60% of atoms held. In rev-vdW-DF2 its surface energy is 14% above that of the lowest face that was tried, (111). In rev-vdW-DF2's tests of this slab with Cl, CO and an adatom, a finer k-mesh than the energies' moved an energy of adsorption by up to 0.01 eV (0.6%), a wider cell (where the site was the same) by 0.007 eV (0.4%), and more held layers by 0.02 eV (1.1%), where the percentages are of those energies' mean size.", "method": "Plane-wave PAW DFT in our DFT code. rev-vdW-DF2 made the structures and vibrations, from starts that learned potentials proposed, and r²SCAN+rVV10, optB88-vdW and RPBE are single points on those structures. optB88-vdW is close kin to rev-vdW-DF2, so their agreement shows little, and RPBE has no dispersion, so it binds large fragments too weakly. A star marks what is adsorbed. Each fragment is alone in its cell on a clean face, where a film that grows is crowded and rough. Energies are electronic, with no zero-point energy unless they say so. The slab is Rh80, with its lowest 48 atoms held, in a cell of 1.16 nm² by 25 Å, with a dipole correction. Its k-mesh is 2×2 shifted for structures and 3×3 for energies, which are extrapolated from a Gaussian smearing of 0.2 eV. Each energy had a search for lower electronic states. rev-vdW-DF2's also tested for a magnet, and the other methods have spin only where it found one. Wavenumbers are with the slab held still, so by the reduced mass the stretch of a bond to one of its atoms is too low, by up to about half where that atom is much the lighter. Reactants and products are each at their lowest found, and apart, from runs that aren't among those timed here. Atoms count as bonded within 1.22 times the sum of their covalent radii plus 0.1 Å, and hollows of different stacking aren't told apart.", "search": "The learned potential PET-MAD began 18 scans and 40 guesses with the bonds half made, and refined the lowest, which it also tried at 24 other places. Another learned potential climbed from 32 copies of the lowest tops. DFT tried 1 of the lowest paths, and a lower one may exist. Moves between sites and conformers are taken to be faster than the step. One calculator jumped between all these structures, which is the likely cause of any warning on its trajectory's energy.", "known_errors": ["Against 15 barriers of small molecules on Ru, Rh, Ir and NiAl, derived from measurements (three are those of functionals that match molecular beams, one of them RPBE), the mean absolute error was 0.41 eV (46% of the mean size) in rev-vdW-DF2, 0.50 (55%) in r²SCAN+rVV10, 0.35 (39%) in optB88-vdW and 0.16 (18%) in RPBE. On average rev-vdW-DF2 put the 7 from the gas 0.56 eV (77%) too low, the 5 splittings on the surface 0.29 eV (31%) too low and the 3 recombinations 0.28 eV (22%) too high. In rev-vdW-DF2, 29 differences between them of over 0.2 eV (0.87 on average) were 58% off, and 86% had the right sign. So rev-vdW-DF2 missed our pass mark (0.2 eV and 25%, with differences under 50% off and 85% right in sign). RPBE met it. Trends between faces are barely tested. No measured case had a halogen, a precursor or a large ligand, or was on Mo or a silicide.", "A random 162 steps were searched again on PET-MAD alone, about three times as hard and from another seed. In rev-vdW-DF2 its top was over 0.1 eV lower (about 14% of a typical barrier) in 24, and that much higher in 11. Only 10 of the lower ones were converged saddles that lead to the products, and those were at most 0.5 eV lower.", "As a test of the program alone, VASP made r²SCAN+rVV10 single points on the same structures for 1099 steps of smaller fragments without spin. Its barriers differed from our DFT code's by a mean 0.004 eV (0.6% of their mean size), and by at most 0.03."], "outcome": "The top is a saddle that was converged on DFT's forces, with a negative curvature along its mode. DFT relaxations from its two sides gave the structures before and after it. Those could stop at 0.05 eV/Å, so either may be a shelf and no true minimum.", "top_above_the_reactants_eV": {"rev-vdW-DF2": 0.59, "r²SCAN+rVV10": 0.59, "optB88-vdW": 0.64, "RPBE": 0.63, "range": "0.05 eV, 8% of their mean size (0.05 eV without RPBE)"}, "reaction_energy_eV": {"rev-vdW-DF2": 0.12, "r²SCAN+rVV10": 0.07, "optB88-vdW": 0.16, "RPBE": 0.17, "range": "0.10 eV, 77% of their mean size (0.09 eV without RPBE)", "signs": "agree"}, "rates": {"about": "By transition-state theory, at kT/h over the highest in free energy of the top and the two sides, with no tunnelling, diffusion or count of equivalent paths. Where two fragments meet, a constant is per site, and is to be multiplied by both coverages. The adsorbate's atoms vibrate harmonically on a rigid slab, with imaginary modes and those under 50 cm⁻¹ raised to that, which understates the entropy of what is loosely bound.", "°C": [200, 300, 400], "forward": {"rev-vdW-DF2_zero_point_change_to_the_top_eV": -0.14, "rev-vdW-DF2_prefactor_over_the_top_at_300_°C_per_s": "1.1e+13", "log10_rate_constant_per_s": {"rev-vdW-DF2": [8.2, 9.1, 9.8], "r²SCAN+rVV10": [8.2, 9.1, 9.8], "optB88-vdW": [7.7, 8.7, 9.4], "RPBE": [7.7, 8.7, 9.4], "range": [0.5, 0.4, 0.4], "range_without_RPBE": [0.5, 0.4, 0.4]}}, "backward": {"rev-vdW-DF2_zero_point_change_to_the_top_eV": -0.01, "rev-vdW-DF2_prefactor_over_the_top_at_300_°C_per_s": "8.0e+12", "log10_rate_constant_per_s": {"rev-vdW-DF2": [8.0, 8.9, 9.5], "r²SCAN+rVV10": [7.5, 8.5, 9.2], "optB88-vdW": [7.9, 8.8, 9.4], "RPBE": [8.0, 8.9, 9.6], "range": [0.5, 0.4, 0.4], "range_without_RPBE": [0.5, 0.4, 0.3]}}}, "in_rev-vdW-DF2": {"apart": {"cyclo[C(CH3)(O)CHCCHCH]*": "O to 2 Rh; C to 1 Rh (×2); C to 2 Rh (×2)", "cyclo[C(CH3)(O)CHCCCH]*": "O to 2 Rh; C to 1 Rh (×2); C to 2 Rh (×2)", "H*": "H to 2 Rh"}, "along_the_path": {"before": {"eV_against_the_top_on_the_structures_mesh": -0.58, "parting_C10–H11_Å": 1.11, "bonded": "O to 2 Rh; C to 1 Rh (×2); C to 2 Rh (×2)"}, "top": {"eV_against_the_top_on_the_structures_mesh": 0.0, "parting_C10–H11_Å": 1.68, "bonded": "O to 2 Rh; C to 1 Rh (×2); C to 2 Rh (×2); H to 1 Rh"}, "after": {"eV_against_the_top_on_the_structures_mesh": -0.47, "parting_C10–H11_Å": 2.66, "bonded": "O to 2 Rh; C to 1 Rh (×2); C to 2 Rh (×2); H to 2 Rh"}}, "at_the_top": {"bonds_to_the_slab_Å": {"O6–Rh(s)": [2.13, 2.14], "C7–Rh(s)": [2.09], "C9–Rh(s)": [2.03, 2.12], "C10–Rh(s)": [2.05, 2.11], "H11–Rh(s)": [1.61], "C12–Rh(s)": [2.09]}, "own_bonds_Å": {"C1–C5": 1.52, "C5–O6": 1.49, "C5–C7": 1.55, "C7–C9": 1.45, "C9–C10": 1.46, "C5–C12": 1.55, "C10–C12": 1.44}, "bader_charge_e": -0.83, "bader_charges_e": {"C1": 0.03, "C5": 0.43, "O6": -0.89, "C7": -0.1, "C9": -0.2, "C10": -0.18, "C12": -0.09}, "work_function_eV": {"clean": 5.37, "with_it": 4.78}, "d_band_centre_of_the_bonded_atoms_when_clean_eV": -1.7, "largest_move_of_a_slab_atom_Å": 0.25, "wavenumbers_cm-1": "774i 137 166 215 236 239 274 313 332 424 442 465 489 575 613 625 735 765 773 814 831 904 981 1016 1077 1106 1126 1191 1230 1271 1347 1425 1433 1867 2942 3013 3022 3058 3063", "structure_Å": "C1 0.00 0.00 3.89; H2 0.89 0.60 4.12; H3 -0.89 0.60 4.11; H4 0.00 -0.89 4.53; C5 0.01 -0.41 2.43; O6 0.01 0.87 1.66; C7 -1.19 -1.31 2.04; H8 -2.15 -1.18 2.56; C9 -0.72 -2.55 1.47; C10 0.74 -2.54 1.48; H11 1.61 -3.93 1.83; C12 1.22 -1.30 2.06; H13 2.17 -1.17 2.58; Rh(s) -1.37 1.40 0.11; Rh(s) 1.37 1.39 0.11; Rh(s) -1.40 -1.22 -0.03; Rh(s) -1.37 -3.94 0.15; Rh(s) 1.41 -1.22 -0.03; Rh(s) 1.43 -4.01 0.23"}}, "run_times": ["a search for a fragment's poses with the learned potential PET-MAD (93 atoms): 578 s on 16 vCPUs (AMD EPYC).", "a search for a step's saddles with the learned potential PET-MAD (93 atoms): 584 s on 16 vCPUs (AMD EPYC).", "rev-vdW-DF2 search for a saddle and its ends in our DFT code, with the learned potential PET-MAD choosing the steps (93 atoms): 465 s on 16 vCPUs (AMD EPYC).", "rev-vdW-DF2 relaxation of a slab in our DFT code (80 atoms): 67 s on 16 vCPUs (Intel Xeon).", "rev-vdW-DF2 single point on a slab in our DFT code, with a search for lower electronic states, 3 runs (80 to 93 atoms): 36 to 509 s each on 16 vCPUs (AMD EPYC).", "r²SCAN+rVV10 single point on a slab in our DFT code, with a search for lower electronic states, 2 runs (80 to 93 atoms): 157 to 337 s each on 16 vCPUs (AMD EPYC, Intel Xeon).", "optB88-vdW single point on a slab in our DFT code, with a search for lower electronic states, 2 runs (80 to 93 atoms): 104 to 129 s each on 16 vCPUs (AMD EPYC, Intel Xeon).", "RPBE single point on a slab in our DFT code, with a search for lower electronic states, 2 runs (80 to 93 atoms): 52 to 153 s each on 16 vCPUs (AMD EPYC, Intel Xeon).", "searches for saddles and their ends with a learned potential, and not DFT (93 atoms): 18 s on one shared H100.", "rev-vdW-DF2 force constants of an adsorbate by finite differences in our DFT code, 3 runs (93 atoms): 489 to 1,599 s each on 16 vCPUs (AMD EPYC, Intel Xeon)."]}